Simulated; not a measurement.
{"formula": "C10H12Cl2CuN4O2", "space_group": "P-1", "property": "refractive index and optical absorption", "method": {"name": "r²SCAN+rVV10 by independent particles, moved to HSE06's gap, without excitons, local fields, phonons or spin–orbit coupling", "program": "dft", "known_error": "We have no test on magnets, and in our tests on 54 other crystals with direct gaps over 1.2 eV, it missed the refractive index measured below the gap by 3% on average."}, "notes": ["The onsets share the error of HSE06's gap. In our tests on nine magnetic oxides of copper, HSE06's gap was always wider than the measured one, by 1.4 eV on average.", "The remaining notes are on the crystal's structure and ground state.", "r²SCAN binds monovalent Cu in halides too weakly against divalent Cu and the metal, by 0.3 to 0.5 eV for each Cu atom in our tests against measurement. So it makes the real CuCl, CuBr and CuI unstable, and halides with less Cu too stable.", "Without a U, the gap in r²SCAN+rVV10 of a compound with moments on an open d shell can be several times too narrow.", "r²SCAN+rVV10 can choose the wrong magnetic order, or give one to a crystal that really has none."], "caution": "Some of these results are doubtful; see the notes after them.", "structure": {"cell": {"a": 3.72, "b": 7.256, "c": 11.428, "alpha": 89.6, "beta": 88.26, "gamma": 82.18}, "sites": [["Cu", "1a", 0, 0, 0], ["C", "2i", 0.0173, 0.4428, 0.7569], ["C", "2i", 0.0454, 0.3368, 0.858], ["C", "2i", 0.1332, 0.9065, 0.2427], ["C", "2i", 0.1689, 0.7931, 0.3428], ["C", "2i", 0.3068, 0.7582, 0.5427], ["O", "2i", 0.2868, 0.869, 0.4378], ["N", "2i", 0.0296, 0.8392, 0.1436], ["N", "2i", 0.0907, 0.6205, 0.3441], ["H", "2i", 0.0849, 0.5835, 0.7587], ["H", "2i", 0.0462, 0.7114, 0.5631], ["H", "2i", 0.1339, 0.3881, 0.9393], ["H", "2i", 0.1934, 0.0482, 0.2427], ["H", "2i", 0.3796, 0.8496, 0.6104], ["H", "2i", 0.4864, 0.3627, 0.4677], ["Cl", "2i", 0.4278, 0.7899, 0.9083]], "relaxed_in": "r²SCAN+rVV10", "starting_structure": "a measured one from the Crystallography Open Database"}, "values": {"refractive_index_at_long_wavelengths": 1.77, "electronic_permittivity": 3.13, "refractive_index_at_589_nm": 1.81, "refractive_index_at_589_nm_by_polarisation": {"at 18° from a": 1.63, "at 41° from b": 1.85, "at 42° from c": 1.93}, "birefringence_at_long_wavelengths": 0.277, "birefringence_at_589_nm": 0.299, "abbe_number": 26, "onset_of_direct_absorption_at_1_per_μm_eV": 3.35, "onset_above_band_gap_eV": 0.03, "onset_of_direct_absorption_at_10_per_μm_eV": 4.89, "direct_absorption_at_589_nm_per_μm": 0, "efficiency_of_an_ideal_solar_cell_0.5_μm_thick_by_direct_absorption_percent": 0.7}, "ground_state": {"method": "r²SCAN+rVV10", "program": "dft", "energy_above_hull_meV_per_atom": 283, "magnetic_order": "antiferromagnetic"}, "notes_on_the_results": {"notes": ["Every transition is moved up by 1.83 eV, which makes the least direct gap 3.35 eV, as in HSE06. The band gap in HSE06 is 3.32 eV, and without phonons nothing is absorbed between the two.", "The transition across r²SCAN+rVV10's least direct gap is forbidden or nearly so: its Kane energy 2|p|²/m is under 0.01 eV. The first transition at that point whose mean Kane energy is 1 eV or more lies 2.04 eV higher.", "Some polarisation reaches 1 per μm at 3.35 eV, and each has done so by 3.94 eV. But they don't all reach it at once until 4.25 eV.", "Up to 10 eV, the mean ε₂, smoothed by 0.1 eV, has peaks of 3.6 at 5.4 eV, 4.4 at 6.8 eV, 0.86 at 7.6 eV and 2.5 at 8.7 eV.", "The shift exceeds the gap that it corrects, so the strength of the absorption near the edge is uncertain. Where that absorption is strong, the index is uncertain too, even at long wavelengths. In a magnet one shift for all transitions is crude, and those within an ion's own shell, which colour many such crystals, are missing. Local fields, which are strong in a molecule or a molecular ion, would lower the index most along its bonds, and can halve the birefringence, though they hardly changed a carbonate's.", "The remaining notes are on the crystal's structure and ground state.", "Its volume ends 5% smaller than in the measured structure from which it began. The calculation leaves out thermal and zero-point expansion."]}, "run_times": {"this_property": ["HSE06 single point with band energies (62 atoms, 12 k-points, bands at 6 k-points, spin-polarised): 45 s on 32 vCPUs (AMD EPYC).", "r²SCAN+rVV10 single point with independent-particle optics (62 atoms, 64 k-points, 266 bands, k·p interpolation between the k-points, spin-polarised): 3.0 min on 16 vCPUs (AMD EPYC).", "r²SCAN+rVV10 single point with independent-particle optics (62 atoms, 64 k-points, 1 k-point for the optics, 80 empty bands, spin-polarised): 89 s on 16 vCPUs (AMD EPYC).", "Together these used 96 vCPU-minutes."]}}